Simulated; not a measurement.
{"fragment": "SiH2Cl", "formula": "SiH2Cl", "covered_by": "Mo*, 24 in the cell, or 17.7 a nm²", "face": "Mo₃Si(110)", "about": "Part of a network of reactions for the thermal atomic layer deposition of Mo3Si on itself. The slab was cut from the crystal at rev-vdW-DF2's lattice (a = 4.891 Å), and is 6.7 Å thick, with its lowest 44% of atoms held and Si outermost. In rev-vdW-DF2 it had the lowest surface energy of 15 endings of 5 low-index faces that aren't polar, each in its smallest cell, at chemical potentials midway between those of the film's equilibria with its two neighbouring solids. In rev-vdW-DF2's tests of this slab with Cl, CO and an adatom, a finer k-mesh than the energies' moved an energy of adsorption by up to 0.008 eV (0.5%), a wider cell (where the site was the same) by 0.005 eV (0.3%), and more held layers by 0.05 eV (3.1%), where the percentages are of those energies' mean size.", "method": "Plane-wave PAW DFT in our DFT code. rev-vdW-DF2 made the structures and vibrations, from starts that learned potentials proposed, and r²SCAN+rVV10, optB88-vdW and RPBE are single points on those structures. optB88-vdW is close kin to rev-vdW-DF2, so their agreement shows little. RPBE has no dispersion, so it binds large fragments too weakly, to the slab and to each other. A star marks what is adsorbed. Energies are electronic, with no zero-point energy unless they say so. PET-MAD ran with D3 dispersion. The slab is Mo48Si24, with its lowest 32 atoms held, in a cell of 1.35 nm² by 25 Å, with a dipole correction. Its k-mesh is 2×2 shifted for structures and 3×3 shifted for energies, which are extrapolated from a Gaussian smearing of 0.2 eV. Each energy had a search for lower electronic states. rev-vdW-DF2's also tested for a magnet, and the other methods have spin only where it found one. In a bond or a structure the slab's atoms are marked (s) and the layer's (l), and z is from the slab's highest atom under the layer alone. Atoms count as bonded within 1.22 times the sum of their covalent radii plus 0.1 Å, and hollows of different stacking aren't told apart. The layer serves as the surface. Its atoms stay near their places in the lowest arrangement found in which all touch the slab, and none of the slab's moves by over about 1.8 Å. Each energy is taken against that layer alone. Whatever the equation names is added to the whole layer. Whether such a layer would form, or last at a process's temperature, isn't tested here.", "the_layer_alone_in_rev-vdW-DF2": {"copies_by_their_bonds": {"Mo to 3 Mo and 3 Si": 8, "Mo to 2 Mo and 2 Si": 8, "Mo to 1 Si": 8}, "contacts_of_bonding_length_between_copies": {"Mo–Mo": 80}}, "known_errors": ["Against 9 binding energies of H, O and small molecules on Ru, Rh and Ir, derived from measurements, the mean absolute error was 0.33 eV (29% of the mean size) in rev-vdW-DF2, 0.49 (43%) in r²SCAN+rVV10, 0.33 (29%) in optB88-vdW and 0.29 (25%) in RPBE. In rev-vdW-DF2, all of them were too strong. RPBE's error is mostly that of NH₃ and two alkanes, which it binds too weakly or not at all. In rev-vdW-DF2, 7 differences between them of over 0.2 eV (0.61 on average) were 25% off, and 100% had the right sign. So rev-vdW-DF2 missed our pass mark (0.2 eV and 25%, with differences under 50% off and 85% right in sign). Trends between faces are barely tested. No measured case had a halogen, a precursor or a large ligand, or was on Mo or a compound.", "That check is of clean faces. Among spectators only two values were checked, water's binding among O on Ru and CO's barrier to burning among O on Rh (with 0.44 of a layer, against the measured 0.5), and the mean absolute error was 0.18 eV (20% of the mean size) in rev-vdW-DF2, 0.33 (37%) in r²SCAN+rVV10, 0.18 (21%) in optB88-vdW and 0.27 (30%) in RPBE. These are too few for a pass.", "A lower arrangement may exist. A fragment that is no step's reactant has seldom had such a start.", "Of 161 random states and tops on covered faces, a search twice as long from another seed found one lower by over 0.1 eV for 29 (18%), by 1.12 eV at most, and only a higher one for 25. It found one for 1 of the 2 that had none.", "In 14 random cases with no spin in the narrower cells, VASP's r²SCAN+rVV10 gave the saddles' heights over their two ends within 0.008 eV of this program's on average (1.0% of their mean size), and 0.04 eV at worst."], "search": "The learned potential PET-MAD relaxed 40 starts, and then 16 changes to the lowest. Another learned potential relaxed the lowest again, with more starts. DFT relaxed 3 of the proposed structures.", "outcome": "No minimum was found in which it and the layer both stay whole. In rev-vdW-DF2 the lowest of the starts that broke gave SiH* + Cl* + H*.", "run_times": ["a search for a fragment's layers with the learned potential PET-MAD (100 atoms): 3,486 s on 16 vCPUs (AMD EPYC).", "anneals by molecular dynamics, and relaxations with a learned potential, and not DFT (96 atoms): 92 s on one shared H100.", "relaxations with a learned potential, and not DFT, 2 runs (96 to 100 atoms): 1 to 8 s each on one shared H100.", "rev-vdW-DF2 relaxation of a slab in our DFT code, 7 runs (96 to 100 atoms): 214 to 1,510 s each on 16 vCPUs (AMD EPYC, Intel Xeon).", "rev-vdW-DF2 single point on a slab in our DFT code, with a search for lower electronic states, 3 runs (96 atoms): 31 to 712 s each on 16 vCPUs (AMD EPYC, Intel Xeon).", "a search for a fragment's poses with the learned potential PET-MAD (100 atoms): 556 s on 16 vCPUs (Intel Xeon).", "r²SCAN+rVV10 single point on a slab in our DFT code, with a search for lower electronic states (96 atoms): 244 s on 16 vCPUs (AMD EPYC).", "optB88-vdW single point on a slab in our DFT code, with a search for lower electronic states (96 atoms): 159 s on 16 vCPUs (Intel Xeon).", "RPBE single point on a slab in our DFT code, with a search for lower electronic states (96 atoms): 129 s on 16 vCPUs (Intel Xeon)."]}